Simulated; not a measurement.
{"formula": "C9H20N2O4", "space_group": "Cmc2_1", "property": "refractive index and optical absorption", "method": {"name": "r²SCAN+rVV10 by independent particles, moved to HSE06's gap, without excitons, local fields, phonons or spin–orbit coupling", "program": "dft", "known_error": "In our tests on three crystals of molecules or rare-gas atoms the refractive index was 6 to 9% too high, partly because their relaxed cells are denser than the measured ones."}, "notes": ["The nitrate ion also absorbs light near 4.1 eV, by an excitation within the ion, which a band gap leaves out (in water at 303 nm: Holliman et al., 2017, Sci. Rep. 7, 11105).", "The onsets rest on HSE06's gap, which is too narrow in such crystals, and leave out excitons, which lower a real edge and so take back much of that error, or reverse it. In our two tests, that gap lay 0.3 and 0.4 eV above the measured edge of absorption.", "Coordinates of k are in the reciprocal axes of the conventional cell.", "The remaining notes are on the crystal's structure and ground state.", "In a crystal of molecules, the gap in r²SCAN+rVV10 was typically 35 to 45% narrower than by G₀W₀ in our tests."], "values": {"refractive_index_at_long_wavelengths": 1.57, "electronic_permittivity": 2.47, "refractive_index_at_589_nm": 1.58, "refractive_index_at_589_nm_by_polarisation": {"along a": 1.53, "along b": 1.6, "along c": 1.62}, "birefringence_at_long_wavelengths": 0.075, "birefringence_at_589_nm": 0.08, "abbe_number": 65, "onset_of_direct_absorption_at_1_per_μm_eV": 6.2, "onset_above_band_gap_eV": 0.55, "onset_of_direct_absorption_at_10_per_μm_eV": 7.01, "direct_absorption_at_589_nm_per_μm": 0, "efficiency_of_an_ideal_solar_cell_0.5_μm_thick_by_direct_absorption_percent": 0.0}, "structure": {"cell": {"a": 11.276, "b": 10.3, "c": 9.467}, "sites": [["C", "4a", 0, 0.1532, 0], ["C", "8b", 0.11, 0.124, 0.0879], ["C", "8b", 0.1171, 0.2066, 0.2217], ["C", "8b", 0.1439, 0.3491, 0.1914], ["C", "8b", 0.2094, 0.1535, 0.3243], ["H", "4a", 0, 0.1004, 0.3436], ["H", "4a", 0, 0.129, 0.7911], ["H", "4a", 0, 0.2546, 0.966], ["H", "4a", 0, 0.2582, 0.3836], ["H", "8b", 0.0917, 0.3907, 0.1058], ["H", "8b", 0.1085, 0.0208, 0.1161], ["H", "8b", 0.1291, 0.4084, 0.2852], ["H", "8b", 0.1902, 0.1406, 0.0255], ["H", "8b", 0.1917, 0.0521, 0.3499], ["H", "8b", 0.208, 0.2095, 0.4223], ["H", "8b", 0.2021, 0.3393, 0.7788], ["H", "8b", 0.2374, 0.3567, 0.1626], ["O", "4a", 0, 0.0739, 0.8762], ["O", "4a", 0, 0.1944, 0.6224], ["O", "4a", 0, 0.3728, 0.7455], ["O", "4a", 0, 0.3815, 0.5161], ["N", "4a", 0, 0.1927, 0.2997], ["N", "4a", 0, 0.3177, 0.6295]], "relaxed_in": "r²SCAN+rVV10", "starting_structure": "a measured one from the Crystallography Open Database"}, "ground_state": {"method": "r²SCAN+rVV10", "program": "dft", "energy_above_hull_meV_per_atom": 210, "magnetic_order": "none"}, "notes_on_the_results": {"notes": ["Every transition is moved up by 1.50 eV, which makes the least direct gap 5.65 eV, as in HSE06. That is also its band gap, to within 0.02 eV.", "The transition across r²SCAN+rVV10's least direct gap, at a point near k = (0.67, 0, 0), is forbidden or nearly so: its Kane energy 2|p|²/m is under 0.01 eV. The first transition at that point whose mean Kane energy is 1 eV or more lies 1.39 eV higher.", "Direct absorption that is under 1 per μm, but can still matter in a thick piece, begins at the least direct gap of 5.65 eV.", "The polarisations' onsets lie close together: their spread, from where one reaches 1 per μm to where all do, is 0.03 eV.", "Up to 13 eV, the mean ε₂, smoothed by 0.1 eV, has peaks of 0.13 at 6.3 eV, 4.4 at 7.2 eV and 0.74 at 9.4 eV.", "The remaining notes are on the crystal's structure and ground state.", "Its volume ends 7% smaller than in the measured structure from which it began. The calculation leaves out thermal and zero-point expansion."]}, "run_times": {"this_property": ["HSE06 single point with band energies (70 atoms, 16 k-points, bands at 5 k-points): 46 s on 16 vCPUs (AMD EPYC).", "r²SCAN+rVV10 single point with independent-particle optics (70 atoms, 32 k-points, 238 bands, k·p interpolation between the k-points): 30 s on 16 vCPUs (AMD EPYC).", "r²SCAN+rVV10 single point with independent-particle optics (70 atoms, 32 k-points, 1 k-point for the optics, 98 empty bands): 24 s on 16 vCPUs (AMD EPYC).", "Together these used 27 vCPU-minutes."]}}